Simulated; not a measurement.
{"formula": "TiNb6Au", "space_group": "Amm2", "property": "Bader charges", "method": {"name": "r²SCAN, with Bader's analysis of the density", "program": "our DFT code", "known_error": "In our tests on over 100 crystals, our DFT code's and VASP's mean charges of an element differed by 0.01 e in the median, and by about 0.3 e at most, in perchlorates, where our DFT code's match a calculation with all the electrons."}, "notes": ["Sites are numbered by element in the order of the structure's list, and are given only where an element's atoms differ by 0.05 e or more.", "A Bader charge is not an oxidation state: in a salt it's usually smaller, and in an alloy it also counts how the atoms share the space.", "Our own script averages the atoms' charges, and gives any maximum of the density on a bond between two like atoms of a non-metal or metalloid to those atoms.", "Electrons between the atoms, as in an electride, count as an atom's unless the density has a maximum there.", "The values leave out spin–orbit coupling."], "structure": {"cell": {"a": 3.343, "b": 9.213, "c": 9.19}, "sites": [["Ti", "2a", 0, 0, 0], ["Nb", "2a", 0, 0, 0.492], ["Nb", "2b", 0.5, 0, 0.242], ["Nb", "4d", 0, 0.2433, 0.2478], ["Nb", "4e", 0.5, 0.2473, 0.4968], ["Au", "2b", 0.5, 0, 0.7522]], "relaxed_in": "r²SCAN", "starting_structure": "a calculated one from the Alexandria database"}, "values": {"mean_charges_e": {"Ti": 1.02, "Nb": 0.09, "Au": -1.55}, "charges_of_unlike_sites_e": {"Nb1": 0.29, "Nb2": -0.22, "Nb3": 0.22, "Nb4": 0.0}, "mean_basin_volumes_Å3": {"Ti": 11.7, "Nb": 17.7, "Au": 23.5}}, "ground_state": {"method": "r²SCAN", "program": "our DFT code", "energy_above_hull_meV_per_atom": 25, "magnetic_order": "none"}, "run_times": {"this_property": ["Our DFT code, r²SCAN single point with Bader charges (8 atoms, 640 k-points): 52 s on 4 vCPUs (AMD EPYC)."]}}